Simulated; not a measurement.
{"formula": "Bi6HfO8(PO4)2", "space_group": "C2", "property": "relaxed structure and formation energy", "method": {"name": "r²SCAN", "program": "dft", "known_error": "On oxides and halides in our tests, it missed measured formation enthalpies by 0.07 eV per atom and volumes by 1% on average. Its competing phases and elements may have used any of our builds. Put on one zero, their energies agreed within 0.13 meV per atom in nine of ten, but about one magnetic run in fifty ended in another state."}, "notes": ["A learned potential took the relaxation's first steps, and DFT finished it. No distortion of lower symmetry was looked for, except any that an order of spins or orbitals brings, so the crystal may be unstable against one.", "The values with spin–orbit coupling rest on a further run, with no atom moved. All the others leave it out. In our tests on four compounds of Pb, formation energies lay 0.12 eV per atom below measured enthalpies on average without the coupling, and 0.03 below with it.", "The hull is built from a list of measured and predicted phases of these elements, in the same method. Most of those were relaxed by a learned potential and then loosely by DFT, which in a few left the potential's cell as it was.", "In our tests the cohesive energies of 22 transition metals missed by 0.4 eV per atom on average, and a compound carries its elements' errors in proportion.", "Without spin–orbit coupling, which lowers free atoms of Tl, Pb, Bi and Po, the cohesive energy is too high.", "A label such as Bi1 counts that element's sites, in the structure's order.", "Our list of phases has no other structure of this formula, so none was compared.", "With spin–orbit coupling a gap in r²SCAN is usually too narrow, so it needn't be nearer the real one than the gap without."], "values": {"formation_energy_eV_per_atom": -1.998, "energy_above_hull_meV_per_atom": 0, "cohesive_energy_eV_per_atom": 4.89, "band_gap_eV": 3.4, "gap_is_direct": true, "least_direct_gap_eV": 3.4, "density_g_per_cm3": 8.15, "volume_Å3_per_atom": 14.27, "magnetic_order": "none", "formation_energy_with_spin_orbit_eV_per_atom": -1.885, "band_gap_with_spin_orbit_eV": 3.05, "least_direct_gap_with_spin_orbit_eV": 3.1, "dimensions_of_bonding": 3, "is_polar": true, "nearest_neighbours_Å": {"P–O": 1.51, "Hf–O": 2.01, "Bi–O": 2.19}, "neighbours": {"Bi1": "8 O (4 at 2.20 to 2.30 and 4 at 3.00 to 3.07 Å) [1 more O at 3.34 Å]", "Bi2": "8 O (5 at 2.24 to 2.40 and 3 at 2.76 to 3.05 Å) [1 more O at 3.51 Å]", "Bi3": "7 O (3 at 2.19 to 2.20 and 4 at 2.64 to 2.84 Å) [distorted BiO₃ trigonal pyramid; 2 more O at 3.32 to 3.35 Å]", "Hf": "6 O (2 at 2.01, 2 at 2.04 and 2 at 2.15 Å) [HfO₆ octahedron, angles 80 to 98°]", "P": "4 O at 1.51 to 1.58 Å", "O1 and O2": "4 Bi at 2.22 to 2.40 Å", "O3": "1 P at 1.57 Å, 1 Hf at 2.15 Å (P–O–Hf 151°) and 1 Bi at 2.77 Å", "O4": "1 P at 1.58 Å and 1 Hf at 2.04 Å (P–O–Hf 162°)", "O5": "1 P at 1.51 Å and 2 Bi at 2.76 and 3.00 Å", "O6 and O7": "4 Bi (3 at 2.19 to 2.30 and 1 at 2.64 to 2.68 Å)", "O8": "1 Hf at 2.01 Å and 2 Bi at 2.20 and 2.37 Å", "O9": "1 P at 1.54 Å and 4 Bi at 2.84 to 3.05 Å"}, "shortest_distances_of_other_pairs_Å": {"Bi–Bi": 3.51, "Bi–Hf": 3.55}, "lowest_mixture_of_other_formulas": [{"formula": "Bi3O3(PO4)", "space_group": "C2/m", "share_of_atoms": 0.88, "formation_energy_eV_per_atom": -1.736, "structure_is_by_analogy": true}, {"formula": "HfO2", "space_group": "P2_1/c", "share_of_atoms": 0.12, "formation_energy_eV_per_atom": -3.802, "structure_is_from": "the Materials Project"}], "energy_above_that_mixture_meV_per_atom": -14}, "structure": {"cell": {"a": 15.581, "b": 5.458, "c": 11.429, "beta": 132.78}, "sites": [["Bi", "4c", 0.0089, 0, 0.3503], ["Bi", "4c", 0.1654, 0.4974, 0.6786], ["Bi", "4c", 0.1799, 0.5556, 0.0174], ["Hf", "2a", 0, 0.9827, 0], ["P", "4c", 0.1326, 0.4794, 0.2774], ["O", "2b", 0, 0.2493, 0.5], ["O", "2b", 0, 0.7638, 0.5], ["O", "4c", 0.0507, 0.6972, 0.166], ["O", "4c", 0.0683, 0.2427, 0.172], ["O", "4c", 0.1383, 0.4644, 0.4144], ["O", "4c", 0.1465, 0.7367, 0.8189], ["O", "4c", 0.1474, 0.2304, 0.8142], ["O", "4c", 0.1529, 0.9294, 0.058], ["O", "4c", 0.2486, 0.5017, 0.318]], "relaxed_in": "r²SCAN", "before_relaxation": {"source": "a guess, made by putting other elements into another crystal's structure, and relaxing or resizing it with learned potentials", "space_group": "C2", "cell": {"a": 15.66, "b": 5.466, "c": 11.42, "beta": 132.66}, "sites": [["Bi", "4c", 0.0082, 0, 0.349], ["Bi", "4c", 0.1649, 0.4982, 0.6785], ["Bi", "4c", 0.181, 0.5496, 0.0199], ["Hf", "2a", 0, 0.9697, 0], ["P", "4c", 0.1288, 0.4661, 0.2753], ["O", "2b", 0, 0.2459, 0.5], ["O", "2b", 0, 0.7616, 0.5], ["O", "4c", 0.0496, 0.6871, 0.1658], ["O", "4c", 0.062, 0.2323, 0.1687], ["O", "4c", 0.1337, 0.4506, 0.4121], ["O", "4c", 0.1472, 0.7342, 0.8209], ["O", "4c", 0.1481, 0.2268, 0.8145], ["O", "4c", 0.1545, 0.9227, 0.0633], ["O", "4c", 0.2443, 0.4822, 0.316]]}}, "notes_on_the_results": {"notes": ["Through its 8 O, Bi1 shares a face with 1 Bi, edges with 6 Bi, 1 Hf and 1 P, and corners with 2 Bi and 2 P. Through its 8 O, Bi2 shares faces with 2 Bi, edges with 6 Bi, and corners with 2 Bi, 1 Hf and 3 P. Through its 7 O, Bi3 shares a face with 1 Bi, edges with 6 Bi and 1 Hf, and corners with 2 Bi and 2 P. Through its 6 O, Hf shares edges with 4 Bi, and corners with 2 Bi and 4 P. Through its 4 O, P shares an edge with 1 Bi, and corners with 7 Bi and 2 Hf.", "The formation energy is relative to rhombohedral Bi, hcp Hf, black P (measured enthalpies usually start from red P or else from white P, which lies higher) and O₂ molecules.", "The relaxed crystal is itself among the listed phases, one built by analogy with a form of Bi₆TiP₂O₁₆.", "No moments survive from a start with parallel spins.", "The band gap is direct, at Γ.", "Without spin–orbit coupling, a wide gap in r²SCAN of an oxide of Bi is typically within about 10% of the measured edge of absorption."]}, "run_times": {"relaxation_and_ground_state": ["The learned potential PET-MAD, first guess at the structure, which DFT may not use (25 atoms): 15 s on 4 vCPUs (AMD EPYC).", "r²SCAN single point, 2 runs (25 atoms, 24 k-points): 21 s and 45 s (spin-polarised) on 4 vCPUs (AMD EPYC).", "r²SCAN single point (25 atoms, 144 k-points): 23 s on 16 vCPUs (AMD EPYC).", "r²SCAN relaxation (25 atoms, 24 k-points, 8 steps): 19 s on 16 vCPUs (AMD EPYC).", "r²SCAN single point with band energies (25 atoms, 24 k-points, bands at 64 k-points): 22 s on 16 vCPUs (AMD EPYC).", "r²SCAN single point with band energies (25 atoms, 24 k-points, bands at 5 k-points): 23 s on 4 vCPUs (AMD EPYC).", "r²SCAN+SOC single point with band energies, 2 runs (25 atoms, 24 k-points): 31 s (bands at 10 k-points) and 54 s (with a search for the band edges over many further k-points) on 16 vCPUs (AMD EPYC).", "Together these used 47 vCPU-minutes."]}}